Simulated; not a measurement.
{"formula": "LiMn3F7", "space_group": "Cmcm", "property": "refractive index and optical absorption", "method": {"name": "r²SCAN+U by independent particles, moved to HSE06's gap, without excitons, local fields, phonons or spin–orbit coupling", "program": "dft", "known_error": "We have no test on magnets, and in our tests on 54 other crystals with direct gaps over 1.2 eV, it missed the refractive index measured below the gap by 3% on average."}, "notes": ["In a magnet one shift for all transitions is crude, and those within an ion's own shell, which colour many such crystals, are missing.", "The onsets share the error of HSE06's gap. We have no test on such salts of divalent manganese, and in our tests on ten ionic halides without moments, to which it gave 4 to 6 eV, HSE06 was 1.1 to 2.6 eV narrower than the measured band gap.", "The remaining notes are on the crystal's structure and ground state.", "In our tests on five chlorides and bromides, the gap in r²SCAN with a U was up to 1.5 eV too narrow. We have tested no fluoride, whose gap may be several eV too narrow.", "r²SCAN+U can choose the wrong magnetic order, or give one to a crystal that really has none."], "caution": "The crystal's structure or ground state is in some doubt; see the notes after the results.", "structure": {"cell": {"a": 7.282, "b": 10.038, "c": 6.999}, "sites": [["Li", "4a", 0, 0, 0], ["Mn", "4b", 0, 0.5, 0], ["Mn", "8g", 0.2251, 0.2289, 0.25], ["F", "4c", 0, 0.0917, 0.25], ["F", "4c", 0, 0.3724, 0.25], ["F", "4c", 0, 0.6375, 0.25], ["F", "16h", 0.23, 0.1254, 0.5277]], "relaxed_in": "r²SCAN+U (U = 1.7 eV on Mn)", "starting_structure": "a calculated one from the Alexandria database"}, "values": {"refractive_index_at_long_wavelengths": 1.51, "electronic_permittivity": 2.27, "refractive_index_at_589_nm": 1.52, "refractive_index_at_589_nm_by_polarisation": {"along a": 1.51, "along b": 1.52, "along c": 1.52}, "birefringence_at_long_wavelengths": 0.008, "birefringence_at_589_nm": 0.008, "abbe_number": 72, "onset_of_direct_absorption_at_1_per_μm_eV": 6.01, "onset_above_band_gap_eV": 0.97, "onset_of_direct_absorption_at_10_per_μm_eV": 7.67, "direct_absorption_at_589_nm_per_μm": 0, "efficiency_of_an_ideal_solar_cell_0.5_μm_thick_by_direct_absorption_percent": 0.0}, "ground_state": {"method": "r²SCAN+U", "program": "dft", "energy_above_hull_meV_per_atom": 64, "magnetic_order": "antiferromagnetic"}, "notes_on_the_results": {"notes": ["Every transition is moved up by 1.19 eV, which makes the least direct gap 5.07 eV, as in HSE06. The band gap in HSE06 is 5.05 eV, and without phonons nothing is absorbed between the two.", "The transition across r²SCAN+U's least direct gap is forbidden or nearly so: its Kane energy 2|p|²/m is under 0.01 eV. The first transition at that point whose mean Kane energy is 1 eV or more lies 2.21 eV higher.", "Direct absorption that is under 1 per μm, but can still matter in a thick piece, begins at the least direct gap of 5.07 eV.", "Some polarisation reaches 1 per μm at 5.73 eV, and at 6.31 eV all of them do, a spread of 0.58 eV. By axis, it is first reached at 5.73 eV along a, 6.17 eV along b and 6.31 eV along c.", "Up to 12 eV, the mean ε₂, smoothed by 0.1 eV, has a peak of 2.1 at 10.4 eV.", "The remaining notes are on the crystal's structure and ground state.", "In rougher runs, whose k-points may differ, another magnetic order lies only 2.8 meV per Mn above the one that is given, and has a gap in r²SCAN+U that is about 0.3 eV narrower."]}, "run_times": {"this_property": ["HSE06 single point with band energies (44 atoms, 18 k-points, bands at 6 k-points, spin-polarised): 81 s on 32 vCPUs (Intel Xeon).", "r²SCAN+U single point with independent-particle optics (44 atoms, 72 k-points, 371 bands, k·p interpolation between the k-points, spin-polarised): 5.0 min on 16 vCPUs (Intel Xeon).", "r²SCAN+U single point with independent-particle optics (44 atoms, 72 k-points, 1 k-point for the optics, 131 empty bands, spin-polarised): 2.5 min on 16 vCPUs (Intel Xeon).", "Together these used 2.7 vCPU-hours."]}}